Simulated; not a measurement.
{"formula": "Cs2HgPuCl6", "space_group": "Pmmn", "property": "electric field gradients and quadrupole couplings", "method": {"name": "r²SCAN+rVV10", "program": "dft", "known_error": "These runs use the DFT code's usual PAW data, as the ground state did."}, "notes": ["The gradients are for atoms at rest. Vzz is the tensor's principal value of largest size. A coupling is the size of eQVzz/h, for the isotope's tabulated quadrupole moment Q (Stone, IAEA, INDC(NDS)-0833, 2021). A site's number counts its element's sites in the structure's order.", "Spin–orbit coupling is left out, which can move the gradients at and beside Hg and Pu. In our tests it moved some heavy elements' by next to nothing, and Bi's in Bi₂Se₃ by over half.", "We haven't compared a gradient at Hg with measurement, so the known error doesn't cover it.", "The gradients are those of the magnetic state, whose order, uneven filling of the orbitals or slight distortion can give a site a gradient or an asymmetry that the structure's symmetry forbids. Where it makes a site's atoms differ, the largest is given. An NQR line leaves out the hyperfine field of that order, which would split it.", "The remaining notes are on the crystal's structure and ground state.", "A partly filled 5f shell has several states in r²SCAN, and a calculation can end in one that is up to 0.1 eV per atom above the lowest, with another gap and another ranking of the magnetic orders.", "r²SCAN puts the filled 5f levels of plutonium too high and the empty ones too low, so the real gap may be much wider than r²SCAN's, as it was by 1.5 to 2 eV in our tests of three dioxides.", "r²SCAN+rVV10 can choose the wrong magnetic order, or give one to a crystal that really has none."], "caution": "Some of these results are doubtful; see the notes after them.", "structure": {"origin_choice": 2, "cell": {"a": 7.413, "b": 11.139, "c": 9.282}, "sites": [["Cs", "4e", 0.25, 0.011, 0.1997], ["Hg", "2a", 0.25, 0.25, 0.6713], ["Pu", "2b", 0.25, 0.75, 0.8176], ["Cl", "4e", 0.25, 0.5157, 0.8231], ["Cl", "4f", 0.4935, 0.25, 0.3721], ["Cl", "4f", 0.5007, 0.25, 0.9842]], "relaxed_in": "r²SCAN+rVV10", "starting_structure": "a calculated one from the Alexandria database"}, "values": {"sites": {"Cs": {"Vzz_1e21_V_per_m2": 4.17, "asymmetry": 0.51, "isotope": "133Cs", "quadrupole_coupling_size_MHz": 0.346, "highest_NQR_line_MHz": 0.072}, "Hg": {"Vzz_1e21_V_per_m2": 4.31, "asymmetry": 0.79, "Vzz_axis": "along a", "isotope": "201Hg", "quadrupole_coupling_size_MHz": 40.4, "highest_NQR_line_MHz": 22.2}, "Pu": {"Vzz_1e21_V_per_m2": null}, "Cl1": {"Vzz_1e21_V_per_m2": 2.99, "asymmetry": 0.92, "isotope": "35Cl", "quadrupole_coupling_size_MHz": 5.91, "highest_NQR_line_MHz": 3.34}, "Cl2": {"Vzz_1e21_V_per_m2": 5.33, "asymmetry": 0.18, "isotope": "35Cl", "quadrupole_coupling_size_MHz": 10.5, "highest_NQR_line_MHz": 5.29}, "Cl3": {"Vzz_1e21_V_per_m2": 4.59, "asymmetry": 0.06, "isotope": "35Cl", "quadrupole_coupling_size_MHz": 9.06, "highest_NQR_line_MHz": 4.53}}}, "ground_state": {"method": "r²SCAN+rVV10", "program": "dft", "energy_above_hull_meV_per_atom": 113, "magnetic_order": "antiferromagnetic"}, "notes_on_the_results": {"notes": ["In 10²¹ V/m², Vzz comes out as −17.5 (asymmetry 0.41) at Pu. That isn't given as a value, since the f shell may be partly filled, and this calculation can't be relied on for which of its orbitals are filled.", "Where the asymmetry is near 1, Vzz's sign and axis say little.", "The remaining notes are on the crystal's structure and ground state.", "The crystal's strongest bonds, judged by their lengths, formed layers before its relaxation, and now form a three-dimensional network.", "The ground state's moments on plutonium are the spins alone, without the orbital moments that spin–orbit coupling brings. The real moments on plutonium, and their order, may be quite different, or they may vanish.", "The ground state's band edges weren't searched for again with spin–orbit coupling, so its gap with that may be too wide."]}, "run_times": {"this_property": ["r²SCAN+rVV10 single point with electric field gradients (40 atoms, 30 k-points, spin-polarised): 93 s on 16 vCPUs (Intel Xeon)."]}}